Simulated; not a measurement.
{"formula": "La3Sn7", "space_group": "Cmmm", "property": "phonon spectrum", "method": {"name": "harmonic phonons by finite displacements in r²SCAN", "program": "The DFT code for the forces and phonopy 4.13 for the interpolation, with our own scripts for the force constants and sums", "known_error": "In our tests on crystals that r²SCAN makes metals without moments, the entropy at 298 K was typically 2% from the measured one and at worst 13% too low (13 crystals), the highest optical frequency at Γ, without any longitudinal shift, typically 4% and at worst 14% (14), and the zone's boundary wasn't tested."}, "notes": ["The force constants are from frozen waves at 6 distinct wavevectors, on a superlattice that is at least 9 Å across. One 10.5 Å across wasn't run, since it might have passed our limits on one calculation's memory, time or number of runs. The softest waves were calculated again with more k-points.", "The electrons are smeared by 0.15 eV, which weakens any anomaly that comes from the Fermi surface.", "The sums over the modes are given whether or not the crystal survives to each temperature, and leave out anharmonicity, thermal expansion and the electrons' part.", "The k-points can move a metal's low modes far: in our tests a denser mesh raised one by half in one metal, and made a large imaginary one real in another.", "An instability that the Fermi surface causes between the calculated wavevectors could be missed, as could a weak one to a uniform strain.", "The Debye temperature is that of a Debye spectrum with the same mean frequency, and can lie far from the usual one, which rests on the sound waves.", "The dispersion's lines are in the reciprocal axes of the conventional cell, and run from Γ up to the wave that doubles the primitive cell. A point with * is interpolated, which is least sure for the lowest branches, and can make a real mode imaginary. On a superlattice under 10 Å across, a low mode with * can be off by half or more, as one was in our test of HfVGe.", "Wavevectors q are in the reciprocal axes of the conventional cell. After ≡ comes the shortest equivalent one.", "The values leave out spin–orbit coupling."], "caution": "Some of these results are doubtful; see the notes after them.", "structure": {"cell": {"a": 4.582, "b": 26.847, "c": 4.692}, "sites": [["La", "2a", 0, 0, 0], ["La", "4i", 0, 0.183, 0], ["Sn", "2c", 0.5, 0, 0.5], ["Sn", "4i", 0, 0.4072, 0], ["Sn", "4j", 0, 0.0939, 0.5], ["Sn", "4j", 0, 0.2858, 0.5]], "relaxed_in": "r²SCAN", "starting_structure": "a measured one from the Crystallography Open Database"}, "values": {"has_imaginary_modes": null, "highest_frequency_cm-1": 160, "optical_frequencies_at_gamma_cm-1": [36, 41, 42, 43, 44, 48, 49, 58, 60, 71, 73, 92, 96, 96, 96, 98, 98, 111, 116, 124, 125, 130, 139, 139, 150, 150, 152], "frequencies_at_zone_boundary_cm-1": {"q = (0, 0, 1/2)": [8, 43, 62, 66, 68, 69, 69, 72, 76, 76, 82, 83, 88, 92, 101, 103, 103, 108, 109, 113, 117, 118, 122, 125, 126, 126, 133, 134, 135, 141], "q = (1, 0, 1/2) ≡ (0, 1, 1/2)": [8, 42, 61, 65, 68, 68, 69, 72, 76, 79, 81, 83, 84, 93, 101, 106, 107, 108, 108, 111, 117, 118, 120, 121, 127, 128, 128, 135, 136, 141], "q = (1/2, 1/2, 0)": [12, 58, 60, 64, 70, 70, 72, 73, 74, 75, 80, 82, 85, 93, 94, 98, 106, 108, 108, 113, 119, 120, 122, 126, 126, 130, 132, 133, 135, 140], "q = (1, 0, 0) ≡ (0, 1, 0)": [25, 25, 26, 28, 32, 36, 38, 39, 47, 48, 49, 63, 75, 78, 91, 94, 97, 97, 98, 100, 112, 118, 123, 124, 124, 139, 142, 149, 150, 152], "q = (1/2, 1/2, 1/2)": [34, 34, 39, 58, 58, 59, 63, 63, 68, 71, 72, 78, 78, 80, 83, 92, 92, 96, 101, 103, 106, 106, 124, 129, 133, 141, 142, 142, 157, 160]}, "dispersion_cm-1": {"(ζ, 0, 0)": {"ζ = 0": [0, 0, 0, 36, 41, 42, 43, 44, 48, 49, 58, 60, 71, 73, 92, 96, 96, 96, 97, 98, 111, 116, 124, 125, 130, 139, 139, 150, 150, 152], "ζ = 1/2*": [12, 59, 60, 64, 70, 70, 72, 73, 74, 75, 80, 82, 85, 93, 94, 98, 106, 108, 108, 114, 119, 119, 123, 126, 126, 130, 131, 133, 135, 140], "ζ = 1": [25, 25, 26, 28, 32, 36, 38, 39, 47, 48, 49, 63, 75, 78, 91, 94, 97, 97, 98, 100, 112, 118, 123, 124, 124, 139, 142, 149, 150, 152]}, "(0, ζ, 0)": {"ζ = 0": [0, 0, 0, 36, 41, 42, 43, 44, 48, 49, 58, 60, 71, 73, 92, 96, 96, 96, 97, 98, 111, 116, 124, 125, 130, 139, 139, 150, 150, 152], "ζ = 1/2*": [13, 14, 18, 35, 36, 37, 43, 45, 48, 48, 51, 62, 73, 76, 91, 95, 96, 97, 98, 99, 111, 117, 123, 124, 127, 139, 141, 149, 150, 152], "ζ = 1": [25, 25, 26, 28, 32, 36, 38, 39, 47, 48, 49, 63, 75, 78, 91, 94, 97, 97, 98, 100, 112, 118, 123, 124, 124, 139, 142, 149, 150, 152]}, "(0, 0, ζ)": {"ζ = 0": [0, 0, 0, 36, 41, 42, 43, 44, 48, 49, 58, 60, 71, 73, 92, 96, 96, 96, 97, 98, 111, 116, 124, 125, 130, 139, 139, 150, 150, 152], "ζ = 1/4*": [25, 40, 44, 47, 50, 59, 61, 61, 61, 66, 67, 78, 80, 82, 86, 95, 97, 97, 103, 114, 117, 117, 121, 127, 129, 135, 136, 142, 144, 147], "ζ = 1/2": [8, 43, 62, 66, 68, 69, 69, 72, 76, 76, 82, 83, 88, 92, 101, 103, 103, 108, 109, 113, 117, 118, 122, 125, 126, 126, 133, 134, 135, 141]}}, "density_of_states": {"bin_width_cm-1": 10, "percent_of_modes": [0, 1, 3, 2, 6, 9, 10, 11, 6, 10, 8, 8, 10, 9, 6, 2]}, "mean_frequency_cm-1": 92, "mean_frequency_by_element_cm-1": {"La": 102, "Sn": 88}, "debye_temperature_of_the_mean_frequency_K": 177, "widest_gap_cm-1": 0, "zero_point_energy_meV_per_atom": 17.2, "vibrational_free_energy_meV_per_atom": {"50 K": 16, "100 K": 7, "200 K": -24, "298 K": -68, "600 K": -246, "1000 K": -543}, "vibrational_entropy_J_per_K_mol_atoms": {"50 K": 9.2, "100 K": 21.9, "200 K": 37.7, "298 K": 47.4, "600 K": 64.7, "1000 K": 77.4}, "isochoric_heat_capacity_J_per_K_mol_atoms": {"50 K": 14.4, "100 K": 21.3, "200 K": 23.9, "298 K": 24.5, "600 K": 24.8, "1000 K": 24.9}, "isochoric_specific_heat_at_298_K_J_per_g_K": 0.196, "mean_on_site_force_constant_N_per_m": {"La": 94, "Sn": 62}, "rms_displacement_along_one_axis_at_298_K_Å": null, "rms_displacement_along_one_axis_at_0_K_Å": null, "rms_displacement_by_axis_at_298_K_Å": null}, "ground_state": {"method": "r²SCAN", "program": "dft", "energy_above_hull_meV_per_atom": 1, "magnetic_order": "none"}, "notes_on_the_results": {"notes": ["The zone's boundary is listed only where a wave doubles the cell. The softest mode there has 100% of its kinetic energy on Sn, and moves the atoms mostly along b. Sn moves furthest.", "The spectrum has no gap wider than 6 cm⁻¹.", "A mode at Γ or on the zone's boundary is too soft, beside the calculation's noise, to be sure of its frequency or that it's real, so the displacements are unsettled and may be far off, and the sums at 50 to 200 K are less sure than the rest."]}, "run_times": {"this_property": ["r²SCAN single point, 69 runs: from 27 s (10 atoms, 336 k-points) to 4.9 min (20 atoms, 480 k-points) on 16 vCPUs (AMD EPYC), summing to 2.2 h.", "phonopy, phonon spectrum and thermal properties from given force constants (10 atoms): 2 s on 4 vCPUs (AMD EPYC).", "phonopy, phonon density of states from given force constants (10 atoms): 2 s on 4 vCPUs (AMD EPYC).", "phonopy, phonon dispersion from given force constants (10 atoms): 2 s on 4 vCPUs (AMD EPYC).", "Together these used 35 vCPU-hours."]}}